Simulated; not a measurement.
{"film": "amorphous In–Ga–Zn oxide (In:Ga:Zn = 3:1:1)", "defect": "an oxygen vacancy", "series": "Oxygen vacancies in amorphous In–Ga–Zn oxide (In:Ga:Zn = 3:1:1), from site to site", "method": "Plane-wave PAW DFT in our DFT code, at the one k-point (¼, ¼, ¼) and at the film's own fixed lattice. r²SCAN found the structures, with the middle of a smooth cutoff at 330 eV in the searches and then at 540 eV. HSE06, DD-PBE0 and HISS are single points at those structures, at 510 eV. DD-PBE0 has 1/ε∞ = 0.26 of exact exchange, by the film's calculated ε∞, and HISS is a double range-separated hybrid. An even number of electrons was relaxed without spin, and then tested for a lower magnetic state in r²SCAN, but in the hybrids only at saddles with a narrow gap. \"HSE06, relaxed\" is no single point, but has each structure converged again in HSE06. At each charge DFT relaxed starting structures about the site, and for a full shell that stayed there a learned potential proposed more. The lowest form at the site was taken, which needn't be the lowest in the cell. Where hops were searched, it then settled, step by step, into any lower minimum that it reaches with its electrons kept, either over less than 0.2 eV or, if that minimum is no hop away, by a way no higher than its lowest hop. Values are for the settled form unless they say otherwise. A vacancy lies at that O site of the perfect film which is left over when all O are matched to those by the least movement, so it can move while trapped electrons stay on some of the same metals. An ionised one often settles at another site, and its main level then includes that move. Annealing, which wasn't done, would let an ionised one find lower sites and the glass close up further about it, and so raise its levels. A formation energy has the Fermi level at the conduction edge, counts O from ½O₂ and H from ½H₂ at rest, and has Kumagai and Oba's correction for a charge's images. A level (q/q′) is the Fermi level at which those charges tie. Levels are counted from the same method's conduction edge in the perfect cell, with its atoms at rest, so a negative one is in the gap and a positive one in the band. That edge is at Γ, from a 2×2×2 mesh. Electrons that spread over more than a quarter of the atoms are the band's, and give no value. Atoms' shares and charges, lengths and harmonic wavenumbers are r²SCAN's. A free energy adds the ideal gas and three modes for each atom that comes or goes, and no other change in the film's vibrations or edges. To see whether the glass itself had relaxed, each full shell's form was undone, with any missing O put back in the best of up to 25 holes. A form one hop away wasn't, and may include such a gain. It's the end of one of the lowest few hops, and others may end lower. In, Ga and Zn count as bonded to O within 2.65, 2.35 and 2.5 Å, and to H within 2.45, 2.2 and 2.25. A bond to O is broken or made if it passes that by 0.15 Å on both sides. Coordinates are in Å from the O, the vacant site, the H or the middle of two H.", "film's_making": "The film is modelled by 8 cubic, periodic and stoichiometric cells of 168 atoms, with no surface and no hydrogen of their own. A learned potential cooled each from a melt, at 10 K/ps from 1,900 to 700 K, at no pressure. r²SCAN relaxed the cells to zero pressure, though a cube keeps a shear stress of about 1 GPa, and aged them: it put a vacancy (neutral, and +2) or a proton at each O, or a hydride beside each metal atom, relaxed, undid that and relaxed again, and kept any form that was over 0.04 eV lower with no O–O or metal–metal bond. A wider search can still find lower ones. A sputtered or ALD film isn't made so, and its structure may differ.", "known_errors": "At 34 sites r²SCAN's search was repeated with twice the effort and another seed. Of their 60 forms, 49 kept their energy within 0.05 eV. Seven came out lower, by up to 0.4 eV (about 30% of r²SCAN's gap), and four higher, by up to 0.75. Forms in five compositions were relaxed again in cells eight times as large, in r²SCAN at the lower cutoff and with no new search. Some bare vacancies then gave their electrons to the band, and fell by 0.4 to 1.5 eV (30% of r²SCAN's gap or more), so the small cell can hold forms that a film wouldn't. They were all three neutral ones whose filled level lay within 0.3 eV of the conduction edge, three of 13 from there to 0.7, and seven of nine at +1 within 0.6, but none of 13 deeper forms. With electrons kept at the defect, 39 levels moved by 0.05 eV (root mean square; 4% of that gap), and 81 formation energies by 0.06, but 20 others, in which more than five atoms move over 0.5 Å, by 0.18 (15%). At the same structures, 16 r²SCAN levels differed in VASP by 0.04 eV, and 40 formation energies by 0.07 (root mean squares; 3 and 5% of the gap). From each method's conduction edge, 29 levels lay on average 0.57 eV higher in r²SCAN than in the RPA with G₀W₀'s edge, and 0.40 higher in HSE06 (19 and 14% of G₀W₀'s gap). DD-PBE0's and HISS's differed from the RPA's by 2 and 5% of it (root mean squares), though their gaps are 17% wider. Where the ionised vacancy barely stays at its site, how far it settles depends on the search. ", "lab_check": "We found no measured thermodynamic level or formation energy of this defect in an amorphous film, so those and their trends with composition are unchecked. In crystalline ZnO, each method makes the vacancy deep, with no stable +1 charge, as is observed. Its filled level's depth there was 32% (1.0 eV) less than its absorption peak's energy in HSE06, which misses our bar of 0.8 eV, and 9 to 11% less in DD-PBE0 and HISS. With no bar set, 53 neutral vacancies' filled levels in amorphous InGaZnO₄ were compared with the mean optical depths of states in two sorts of transistor, which were put down to vacancies only by comparison with DFT. On average HSE06's were 17 and 31% too shallow, DD-PBE0's 36 and 13% too deep, and HISS's within 15%. HSE06's gap of amorphous InGaZnO₄ is 21% under measured ones, and DD-PBE0's and HISS's are 8 to 9% over.", "cell": {"atoms": "In42 Ga14 Zn14 O98", "side_Å": 12.91, "film's_density_g/cm³": 6.27}, "site": "cell 2, site 106 (In3), an O that was chosen at random, apart from its cell's others", "that_O_in_the_perfect_film": {"its_metals_(and_how_many_O_each_has)": "In at 2.03 Å (6 O), In at 2.06 Å (6 O), In at 2.09 Å (6 O)", "Bader_charge_e": -1.3, "electron's_potential_energy_over_the_mean_at_O_eV": 0.72, "atoms_within_3.5_Å_xyz": "O 0.00 0.00 0.00; In 0.91 -0.88 1.58; In -1.63 -0.88 -0.90; In 0.01 1.89 -0.88; O -1.91 1.04 -1.77; O -0.23 -1.48 -2.41; O 2.84 -0.48 0.74; O 1.39 1.39 -2.32; O -0.93 -0.95 2.75; O 1.31 1.18 2.52; O -3.04 0.26 0.31; O -0.72 2.89 0.80; O 1.36 -2.79 0.56; In 2.91 0.61 -1.10; O 2.19 2.39 0.12; O -1.92 -2.89 -0.04"}, "cell's_gap_eV": {"r²SCAN": 1.07, "HSE06": 2.12, "DD-PBE0": 2.9, "HISS": 3.01, "HSE06, relaxed": 2.19}, "calculated_static_permittivity_in_the_correction": 13.9, "charges": [{"charge": "+2", "starting_structures": "29, of which 3 went to another place or bonding", "has_settled_at_another_O_site": {"its_metals_(and_how_many_O_each_has)": "Zn at 1.96 Å (4 O), Zn at 2.11 Å (5 O), In at 2.17 Å (6 O), In at 2.18 Å (6 O)", "Bader_charge_e": -1.28, "electron's_potential_energy_over_the_mean_at_O_eV": 0.29}, "from_the_chosen_site_Å": 3.06, "film's_change": {"furthest_move": "O by 2.69 Å", "move_over_0.5_Å": "4 O and 1 Zn", "bonds_broken": "3 In–O, 1 Ga–O and 2 Zn–O", "bonds_made": "3 In–O, 1 Ga–O and 2 Zn–O"}, "atoms_within_3.5_Å_xyz": "Zn 0.43 -1.19 1.81; O 2.03 -0.59 0.73; In 2.07 0.10 -1.26; In -0.95 1.70 1.55; O 0.30 -2.55 0.16; O -2.39 -0.98 -0.27; O 0.69 1.04 -2.38; Zn -1.19 -2.20 -1.05; O 0.79 0.89 2.49; O -1.58 -0.32 2.27; O -2.39 2.13 0.18; O 2.57 2.17 -0.20; O -2.10 1.39 -2.34; Ga -3.19 0.37 -1.24; Ga -2.80 -1.41 1.44; In 2.66 1.37 1.76", "formation_energy_eV": {"r²SCAN": 2.3, "HSE06": 2.33, "DD-PBE0": 3.03, "HISS": 3.34, "HSE06, relaxed": 2.39}, "of_which_the_images'_correction_in_r²SCAN_eV": 0.31, "a_lower_form_one_hop_away": {"hop": "the vacancy moves", "barrier_in_r²SCAN_eV": 0.43, "formation_energy_eV": {"r²SCAN": 1.98, "HSE06": 2.08, "DD-PBE0": 2.79, "HISS": 3.19, "HSE06, relaxed": 2.13}}, "formation_energy_at_the_chosen_site,_before_it_settles_eV": {"r²SCAN": 2.7, "HSE06": 2.73, "DD-PBE0": 3.43, "HISS": 3.74, "HSE06, relaxed": 2.79}}, {"charge": "+1", "starting_structures": "2, of which 1 gave electrons to the conduction band", "trapped_electrons": {"of_the_highest_filled_level": "In with 5 O has 14% (and gains 0.29 e), In with 5 O has 12% (and gains 0.22 e)", "closest_of_those_metals": "In–In at 3.49 Å, against 3.55 in the perfect film"}, "film's_change": {"furthest_move": "O by 0.25 Å", "bonds_broken": "1 Zn–O"}, "trapped_electrons'_Kohn–Sham_level_eV": {"r²SCAN": -0.08, "HSE06": -0.4, "DD-PBE0": -1.06, "HISS": -0.76, "HSE06, relaxed": -0.57}, "formation_energy_eV": {"r²SCAN": 3.15, "HSE06": 3.17, "DD-PBE0": 3.56, "HISS": 4.02, "HSE06, relaxed": 3.21}, "of_which_the_images'_correction_in_r²SCAN_eV": 0.12}, {"charge": "0", "starting_structures": "30, of which 6 gave electrons to the conduction band", "trapped_electrons": {"of_the_highest_filled_level": "In with 4 O has 19% (and gains 0.61 e), In with 5 O has 15% (and gains 0.49 e)", "closest_of_those_metals": "In–In at 2.88 Å, against 3.55 in the perfect film"}, "film's_change": {"furthest_move": "In by 0.44 Å"}, "atoms_within_3.5_Å_xyz": "In -1.33 -0.80 -0.61; In 0.74 -0.86 1.40; In 0.07 2.04 -0.90; O -1.79 1.01 -1.69; O -0.27 -1.52 -2.36; O 1.28 1.16 -2.25; O 2.73 -0.47 0.67; O -0.77 2.71 0.84; O 1.26 1.16 2.44; O -3.02 0.29 0.36; O -1.01 -0.95 2.77; O 1.37 -2.83 0.51; O 2.16 2.38 0.03; In 2.97 0.60 -1.16; O -1.93 -2.92 -0.03", "trapped_electrons'_Kohn–Sham_level_eV": {"r²SCAN": -0.41, "HSE06": -0.93, "DD-PBE0": -1.65, "HISS": -1.42, "HSE06, relaxed": -1.05}, "formation_energy_eV": {"r²SCAN": 3.21, "HSE06": 2.95, "DD-PBE0": 2.99, "HISS": 3.37, "HSE06, relaxed": 2.94}}], "level_(+2/0)_from_the_conduction_edge_eV": {"r²SCAN": 0.46, "HSE06": 0.31, "DD-PBE0": -0.02, "HISS": 0.02, "HSE06, relaxed": 0.27}, "that_level_with_the_lower_forms_one_hop_away_eV": {"r²SCAN": 0.62, "HSE06": 0.44, "DD-PBE0": 0.1, "HISS": 0.09, "HSE06, relaxed": 0.41}, "stable_charge_at_the_conduction_edge,_before_any_hop": {"r²SCAN": "+2", "HSE06": "+2", "DD-PBE0": "0", "HISS": "+2", "HSE06, relaxed": "+2"}, "those_methods_agree_on_it": false, "levels_with_every_charge_at_the_chosen_site_eV": {"(+2/0)": {"r²SCAN": 0.26, "HSE06": 0.11, "DD-PBE0": -0.22, "HISS": -0.18, "HSE06, relaxed": 0.08}, "(+2/+1)": {"r²SCAN": 0.46, "HSE06": 0.44, "DD-PBE0": 0.12, "HISS": 0.28, "HSE06, relaxed": 0.42}, "(+1/0)": {"r²SCAN": 0.06, "HSE06": -0.22, "DD-PBE0": -0.57, "HISS": -0.65, "HSE06, relaxed": -0.27}}, "correlation_energy_U_there,_the_second_electron's_level_less_the_first's_eV": {"r²SCAN": -0.4, "HSE06": -0.65, "DD-PBE0": -0.69, "HISS": -0.93, "HSE06, relaxed": -0.69}, "notes": ["At charge +1, in r²SCAN, HSE06 and relaxed HSE06, the highest filled level lies over the conduction edge or within 0.6 eV of it, so in a larger cell the band may take its electrons.", "In DD-PBE0, the other charge is the stable one after that hop."], "note_on_the_runs": "A run of rough relaxations has up to four, with the time of all and the steps of the longest.", "run_times": ["rough r²SCAN relaxations of a search, in our DFT code, 27 runs (167 to 168 atoms): 59 to 828 s each on 8 vCPUs (AMD EPYC).", "relaxations with a learned potential, and not DFT, 2 runs (167 atoms): 8 s each on one shared H100.", "r²SCAN relaxation and single point, in our DFT code, 5 runs (167 to 168 atoms): 247 to 481 s each on 8 vCPUs (AMD EPYC).", "single points in HSE06, DD-PBE0, HISS, with the search for lower states, in our DFT code, 5 runs (167 to 168 atoms): 40 to 134 s each on one H200.", "HSE06 relaxation and single point, in our DFT code, 5 runs (167 to 168 atoms): 20 to 58 s each on one H200.", "the molecule O₂ in each method, in our DFT code (2 atoms): 46 s on one H200.", "r²SCAN force constants by finite differences, in our DFT code (168 atoms): 247 s on 8 vCPUs (AMD EPYC).", "rough r²SCAN relaxations of a search, in our DFT code (168 atoms): 108 s on 4 vCPUs (AMD EPYC).", "r²SCAN relaxation and single point, in our DFT code (168 atoms): 20 s on one H200.", "single points in r²SCAN, HSE06, DD-PBE0, HISS, with the search for lower states, in our DFT code (168 atoms): 138 s on one H200.", "single points in HSE06, with the search for lower states, in our DFT code (168 atoms): 41 s on one H200."]}